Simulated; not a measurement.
{"formula": "ScMn3B2", "space_group": "P6/mmm", "property": "Bader charges", "method": {"name": "r²SCAN, with Bader's analysis of the density", "program": "our DFT code", "known_error": "In our tests on over 100 crystals, our DFT code's and VASP's mean charges of an element differed by 0.01 e in the median, and by about 0.3 e at most, in perchlorates, where our DFT code's match a calculation with all the electrons."}, "notes": ["A Bader charge is not an oxidation state: in a salt it's usually smaller, and in an alloy it also counts how the atoms share the space.", "Our own script averages the atoms' charges, and gives any maximum of the density on a bond between two like atoms of a non-metal or metalloid to those atoms.", "Electrons between the atoms, as in an electride, count as an atom's unless the density has a maximum there.", "The remaining notes are on the crystal's structure and ground state.", "r²SCAN can give a metal moments that are too large, or that the real one lacks, and can choose the wrong order."], "values": {"mean_charges_e": {"Sc": 1.55, "Mn": 0.18, "B": -1.04}, "mean_basin_volumes_Å3": {"Sc": 10.9, "Mn": 12.1, "B": 10.6}}, "structure": {"cell": {"a": 5.129, "c": 3.004}, "sites": [["Sc", "1a", 0, 0, 0], ["Mn", "3g", 0.5, 0, 0.5], ["B", "2c", "1/3", "2/3", 0]], "relaxed_in": "r²SCAN", "starting_structure": "a calculated one from the Alexandria database"}, "ground_state": {"method": "r²SCAN", "program": "our DFT code", "energy_above_hull_meV_per_atom": 92, "magnetic_order": "ferromagnetic"}, "run_times": {"this_property": ["Our DFT code, r²SCAN single point with Bader charges (6 atoms, 1,600 k-points, spin-polarised): 70 s on 4 vCPUs (Intel Xeon)."]}}